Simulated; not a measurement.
{"subject": "Diffusion of one W adatom on graphene under 3% of biaxial tension", "series": ["Adatoms on graphene under 3% of biaxial tension, in which the adatom changes", "W adatoms on graphene, under strain, in which the biaxial strain changes"], "substrate": "The cell has C₅₀ and one adatom, in 12.64 × 12.64 Å at 60°, and is 15.5 Å high. The sheet is free-standing, with no atom held, and its unstrained r²SCAN+rVV10 lattice constant is 2.455 Å. The clean slab was relaxed in each semilocal method, also from one random shake, which found nothing lower by over 0.02 eV.", "method": {"r²SCAN+rVV10": "Plane-wave PAW in the DFT code, with a cutoff of 450 eV (the middle of a smooth one), 4 × 4 k-points centred on Γ, Gaussian smearing of 0.05 eV extrapolated to zero, and a dipole correction. Spin is collinear, with a free moment. Each site and saddle is converged to 0.03 eV/Å on DFT's own forces, and each saddle's DFT curvature along its path is negative or nearly zero, unless a doubt says otherwise. Forces had an SCF tolerance of 1e-6 eV an atom, which is looser than the default. Each energy had the default, and the program's search for lower electronic states.", "rev-vdW-DF2": "Converged in the same way at its own lattice constant (+0.4%), with a cutoff of 420 eV. r²SCAN+rVV10's points didn't give its barriers, so it had a search of its own, from those paths.", "PBEsol": "Converged in the same way at its own lattice constant (+0.2%), with a cutoff of 420 eV. r²SCAN+rVV10's points didn't give its barriers, so it had a search of its own, from those paths.", "search": "The learned potential PET-MAD-S v1.6.0 and then PET-OMat-S v1.0.0, corrected to this case's 28 r²SCAN+rVV10 points, proposed the structures. From 4 unlike places it found 2 sites and traced 2 paths between sites. Exchange with the surface's atoms isn't covered. Every energy here is DFT's, but which sites a saddle joins, and the stability of each point in other directions, rest on that corrected potential.", "left_out": "The energies have no zero-point or thermal part, and no spin–orbit coupling. The cell is neutral, and the surface has no defects but those named."}, "known_errors": ["Against 87 measured barriers on flat faces, mostly of metals, r²SCAN+rVV10's median error is 26% (0.08 eV), more often too high than too low, which misses our mark of 20%. Between cases that share an adatom or a substrate and differ by over 0.1 eV, it has the right order in 169 of 186 pairs, with a mean error of 47% of the mean difference. The measurements have errors too, and those of different laboratories sometimes differ severalfold. Only 9 of them aren't on metals (Ge(001), Si(001), TiO2(110), graphene), and there the median error is 31% (0.09 eV), or 26% in PBEsol.", "Against 26 measured adsorption energies of metal atoms, nearly all on metals, r²SCAN+rVV10's median error is 26% (0.53 eV; always guessing the measured median gives 15%), and it binds too strongly in 21. That misses our mark of 10%.", "A harder search from other starts, begun on another potential, was made for 10 random cases of this sort. It changed 1 of 8 barriers by over 0.03 eV (+0.03 eV), and 1 more had a value in only one of the searches. Rearranged structures are only met by chance, and it met one over 0.1 eV below the usual search's lowest in none of those cases. In one its lowest site was 0.4 eV (15%) higher.", "In 5 random cases on sheets, a wider cell changed barriers by a mean of 0.01 eV (2% of their mean size) and at most 0.02 eV, and adsorption energies by a mean of 0.03 eV (1% of their mean size) and at most 0.08 eV. In 1 case the larger cell gave no barrier."], "meanings": "An adsorption energy is from the clean slab and the free atom, and is negative where the atom binds. A barrier for hopping is the highest saddle on the lowest route that was found from the adatom's lowest site to a copy of it, less that site's energy. A structure counts as rearranged, and not as a site, if an atom of the slab has left its place, or if the adatom lies over 2 Å below where it would touch the slab from above (by covalent radii).", "doubts": ["Some of these results are doubtful; see the notes after them."], "energies_eV": {"barrier for hopping, in the easiest direction": {"r²SCAN+rVV10": 0.028, "rev-vdW-DF2": 0.264, "PBEsol": 0.515}, "adsorption energy": {"r²SCAN+rVV10": -0.776, "rev-vdW-DF2": -1.181, "PBEsol": -1.525}}, "agreement_between_methods": ["The barrier for hopping spans 0.487 eV among these 3 methods, or 181% of their mean size.", "The adsorption energy spans 0.749 eV among these 3 methods, or 65% of their mean size.", "They agree on the sign of each energy that more than one of them gives."], "rates_per_second": {"about": "At 25, 100, 250 and 400 °C, for crossing one copy of that saddle from the site that its barrier counts from, by transition-state theory with no tunnelling or recrossing. Every method takes r²SCAN+rVV10's prefactors, which treat the adatom alone, on a held slab, as a quantum harmonic oscillator. The prefactors haven't been checked against measurements, and an error of 0.1 eV in a barrier changes a rate 49-fold at 25 °C and 5.6-fold at 400 °C.", "hopping, in the easiest direction": {"prefactor": "1.3e12, 1.3e12, 1.3e12, 1.3e12 (from vibrations of 0.5, 0.9 and 2.5 THz at the site, and 0.4 and 2.6 THz across the saddle)", "note": "The barrier is under 3 kT from 25 °C in r²SCAN+rVV10. The motion is then no longer by separate hops, and the rate is only a scale.", "r²SCAN+rVV10": "4.2e11, 5.3e11, 6.8e11, 7.8e11", "rev-vdW-DF2": "4.3e7, 3.4e8, 3.6e9, 1.3e10", "PBEsol": "2.5e3, 1.4e5, 1.4e7, 1.8e8", "fastest_over_slowest": "1.7e8, 3.8e6, 4.9e4, 4.4e3"}}, "routes_in_r²SCAN+rVV10": {"barrier for hopping, in the easiest direction": "Routes of this height span the whole plane. On the corrected potential one of them has 2 moves, of 1.3 and 1.3 Å, and advances by (-1.3, -2.2) Å."}, "sites_and_saddles_in_r²SCAN+rVV10": {"lowest site": {"place": "a bond's middle", "nearest_neighbours_A": "1 C at 2.33, 1 C at 2.34", "height_over_the_clean_slab's_outermost_atom_A": 2.26, "most_displaced_atom_of_the_slab": "C, by 0.05 Å", "adatom's_Bader_charge_e": 0.46, "adatom's_Hirshfeld_moment_muB": 4.83, "cell's_moment_muB": 5.62, "change_in_the_work_function_eV": -0.34, "atoms_around_the_adatom_A": "W 0.00 0.00 0.00; C 0.64 0.36 -2.21; C -0.64 -0.38 -2.21; C 0.63 1.84 -2.25; C -1.91 0.36 -2.25; C 1.91 -0.38 -2.25; C -0.64 -1.85 -2.25; C -0.63 2.56 -2.26; C -1.90 1.82 -2.26; C 1.90 -1.84 -2.26; C 0.63 -2.57 -2.26; C 1.90 2.55 -2.26; C 3.17 0.36 -2.26; C -3.17 -0.37 -2.26; C -1.90 -2.57 -2.26"}, "saddle of the hop": {"energy_over_the_lowest_site_eV": 0.028, "place": "0.3 Å from the site above C", "nearest_neighbours_A": "1 C at 2.29, 2 C at 2.66", "height_over_the_clean_slab's_outermost_atom_A": 2.31, "most_displaced_atom_of_the_slab": "C, by 0.04 Å", "adatom's_Bader_charge_e": 0.4, "adatom's_Hirshfeld_moment_muB": 4.98, "cell's_moment_muB": 5.97, "change_in_the_work_function_eV": -0.23, "adatom's_rough_share_of_the_motion_along_the_path": 0.97, "atoms_around_the_adatom_A": "W 0.00 0.00 0.00; C 0.29 -0.17 -2.27; C -0.99 -0.91 -2.29; C 0.29 1.31 -2.29; C 1.57 -0.91 -2.31; C -2.25 -0.17 -2.31; C -0.98 2.03 -2.31; C -0.98 -2.37 -2.31; C 1.56 2.03 -2.31; C -2.25 1.30 -2.32; C 1.56 -2.36 -2.31; C 2.83 -0.17 -2.31; C 0.29 -3.09 -2.31; C 2.82 1.30 -2.31"}}, "in_the_other_searches": {"rev-vdW-DF2": {"lowest site": {"place": "a hexagon's centre", "nearest_neighbours_A": "6 C at 2.22", "size_of_the_adatom's_moment_muB": 0.06}, "saddle of the easiest hop": {"place": "0.4 Å from a hexagon's centre", "nearest_neighbours_A": "2 C at 2.32, 2 C at 2.56, 2 C at 2.77", "size_of_the_adatom's_moment_muB": 4.34}}, "PBEsol": {"lowest site": {"place": "a hexagon's centre", "nearest_neighbours_A": "6 C at 2.19", "size_of_the_adatom's_moment_muB": 0.06}, "saddle of the easiest hop": {"place": "a bond's middle", "nearest_neighbours_A": "1 C at 2.23, 1 C at 2.24", "size_of_the_adatom's_moment_muB": 4.45}}}, "clean_surface": {"work_function_eV": {"r²SCAN+rVV10": 4.52, "rev-vdW-DF2": 4.64, "PBEsol": 4.55}}, "free_atom": {"moment_muB": {"r²SCAN+rVV10": 6.0, "rev-vdW-DF2": 6.0, "PBEsol": 6.0}, "note": "Each is that method's lowest state, while the real atom has 4 unpaired electrons (by ASE's table)."}, "notes_on_the_results": {"doubts": ["In rev-vdW-DF2 and PBEsol the spin differs between a site and its saddle. The barrier assumes that it changes freely, and a crossing of the two states elsewhere on the path could lie higher.", "The methods give the adatom unlike spins at its lowest site, with 4.8 μB in r²SCAN+rVV10, 0.1 μB in rev-vdW-DF2 and 0.1 μB in PBEsol."]}, "run_times": ["r²SCAN+rVV10 scan of a sheet's lattice constant in the DFT code (2 atoms): 6 s on 8 vCPUs (AMD EPYC).", "r²SCAN+rVV10 relaxation of a clean slab (50 atoms): 73 s on 16 vCPUs (AMD EPYC).", "search for sites and paths on the learned potential PET-MAD-S v1.6.0 (51 atoms): 83 s on 8 vCPUs (AMD EPYC).", "r²SCAN+rVV10 single points that steer the search in the DFT code, 5 runs (51 atoms): 60 to 174 s each on 16 vCPUs (AMD EPYC).", "search for sites and paths on the learned potential PET-OMat-S v1.0.0, corrected to the DFT points so far, 9 runs (51 atoms): 73 to 272 s each on 8 vCPUs (AMD EPYC, Intel Xeon).", "r²SCAN+rVV10 points that settle a minimum, and its search for lower states, in the DFT code (51 atoms): 554 s on 16 vCPUs (Intel Xeon).", "r²SCAN+rVV10 points that settle a saddle, and its search for lower states, in the DFT code, 2 runs (51 atoms): 516 to 1,133 s each on 16 vCPUs (AMD EPYC, Intel Xeon).", "r²SCAN+rVV10 single point of a clean slab, with the search for lower states, in the DFT code (50 atoms): 73 s on 16 vCPUs (AMD EPYC).", "r²SCAN+rVV10 states of a free atom in the DFT code (1 atoms): 31 s on 8 vCPUs (AMD EPYC).", "r²SCAN+rVV10 single points for the adatom's vibrations in the DFT code, 2 runs (51 atoms): 152 to 512 s each on 16 vCPUs (AMD EPYC, Intel Xeon).", "rev-vdW-DF2 scan of a sheet's lattice constant in the DFT code (2 atoms): 8 s on 8 vCPUs (AMD EPYC).", "rev-vdW-DF2 relaxation of a clean slab, 2 runs (50 atoms): 15 to 182 s each on 16 vCPUs (AMD EPYC).", "rev-vdW-DF2 single point of a clean slab, with the search for lower states, in the DFT code (50 atoms): 50 s on 16 vCPUs (AMD EPYC).", "rev-vdW-DF2 states of a free atom in the DFT code (1 atoms): 30 s on 8 vCPUs (AMD EPYC).", "rev-vdW-DF2 points that settle a minimum, and its search for lower states, in the DFT code, 2 runs (51 atoms): 293 to 364 s each on 16 vCPUs (AMD EPYC, Intel Xeon).", "rev-vdW-DF2 points that settle a saddle, and its search for lower states, in the DFT code, 2 runs (51 atoms): 828 to 926 s each on 16 vCPUs (Intel Xeon).", "rev-vdW-DF2 single points that steer the search in the DFT code, 3 runs (51 atoms): 118 to 187 s each on 16 vCPUs (AMD EPYC, Intel Xeon).", "PBEsol scan of a sheet's lattice constant in the DFT code (2 atoms): 5 s on 8 vCPUs (AMD EPYC).", "PBEsol relaxation of a clean slab, 2 runs (50 atoms): 15 to 53 s each on 16 vCPUs (AMD EPYC, Intel Xeon).", "PBEsol single point of a clean slab, with the search for lower states, in the DFT code (50 atoms): 50 s on 16 vCPUs (Intel Xeon).", "PBEsol states of a free atom in the DFT code (1 atoms): 13 s on 8 vCPUs (AMD EPYC).", "PBEsol points that settle a minimum, and its search for lower states, in the DFT code (51 atoms): 532 s on 16 vCPUs (AMD EPYC).", "PBEsol points that settle a saddle, and its search for lower states, in the DFT code, 2 runs (51 atoms): 123 to 303 s each on 16 vCPUs (AMD EPYC, Intel Xeon).", "PBEsol single points that steer the search in the DFT code (51 atoms): 171 s on 16 vCPUs (Intel Xeon)."]}